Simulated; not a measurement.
{"step": "CH3CHCH2* → CH3CHCH* + H*", "face": "Cu(111)", "about": "Part of a network of reactions for the thermal atomic layer deposition of Cu on itself. The slab was cut from the crystal at rev-vdW-DF2's lattice (a = 3.608 Å), and is 6.2 Å thick, with its lowest 50% of atoms held. In rev-vdW-DF2's tests of this slab with Cl, CO and an adatom, a finer k-mesh than the energies' moved an energy of adsorption by up to 0.02 eV (1.4%), a wider cell (where the site was the same) by 0.03 eV (2.2%), and more held layers by 0.04 eV (3.0%), where the percentages are of those energies' mean size.", "method": "Plane-wave PAW DFT in our DFT code. rev-vdW-DF2 made the structures and vibrations, from starts that learned potentials proposed, and r²SCAN+rVV10, optB88-vdW and RPBE are single points on those structures. optB88-vdW is close kin to rev-vdW-DF2, so their agreement shows little, and RPBE has no dispersion, so it binds large fragments too weakly. A star marks what is adsorbed. Each fragment is alone in its cell on a clean face, where a film that grows is crowded and rough. Energies are electronic, with no zero-point energy unless they say so. The slab is Cu64, with its lowest 32 atoms held, in a cell of 0.90 nm² by 25 Å, with a dipole correction. Its k-mesh is 2×2 shifted for structures and 4×4 shifted for energies, which are extrapolated from a Gaussian smearing of 0.2 eV. Each energy had a search for lower electronic states. rev-vdW-DF2's also tested for a magnet, and the other methods have spin only where it found one. Wavenumbers are with the slab held still, so by the reduced mass the stretch of a bond to one of its atoms is too low, by up to about half where that atom is much the lighter. Reactants and products are each at their lowest found, and apart, from runs that aren't among those timed here. Free molecules and solids were relaxed in rev-vdW-DF2 too, in cells and meshes of their own, and each method has one cutoff for them and the slab. Atoms count as bonded within 1.22 times the sum of their covalent radii plus 0.1 Å, and hollows of different stacking aren't told apart.", "search": "The learned potential PET-MAD began 18 scans and 40 guesses with the bonds half made, and refined the lowest, which it also tried at 24 other places. Another learned potential climbed from 32 copies of the lowest tops. DFT tried 4 of the lowest paths, and a lower one may exist. Moves between sites and conformers are taken to be faster than the step. One calculator jumped between all these structures, which is the likely cause of any warning on its trajectory's energy.", "known_errors": ["Against 15 barriers of small molecules on Ru, Rh, Ir and NiAl, derived from measurements (three are those of functionals that match molecular beams, one of them RPBE), the mean absolute error was 0.41 eV (46% of the mean size) in rev-vdW-DF2, 0.50 (55%) in r²SCAN+rVV10, 0.35 (39%) in optB88-vdW and 0.16 (18%) in RPBE. On average rev-vdW-DF2 put the 7 from the gas 0.56 eV (77%) too low, the 5 splittings on the surface 0.29 eV (31%) too low and the 3 recombinations 0.28 eV (22%) too high. In rev-vdW-DF2, 29 differences between them of over 0.2 eV (0.87 on average) were 58% off, and 86% had the right sign. So rev-vdW-DF2 missed our pass mark (0.2 eV and 25%, with differences under 50% off and 85% right in sign). RPBE met it. Trends between faces are barely tested. No measured case had a halogen, a precursor or a large ligand, or was on Mo or a silicide.", "A random 162 steps were searched again on PET-MAD alone, about three times as hard and from another seed. In rev-vdW-DF2 its top was over 0.1 eV lower (about 14% of a typical barrier) in 24, and that much higher in 11. Only 10 of the lower ones were converged saddles that lead to the products, and those were at most 0.5 eV lower.", "As a test of the program alone, VASP made r²SCAN+rVV10 single points on the same structures for 1099 steps of smaller fragments without spin. Its barriers differed from our DFT code's by a mean 0.004 eV (0.6% of their mean size), and by at most 0.03."], "outcome": "The top is a saddle that was converged on DFT's forces, with a negative curvature along its mode. DFT relaxations from its two sides gave the structures before and after it. Those could stop at 0.05 eV/Å, so either may be a shelf and no true minimum.", "top_above_the_reactants_eV": {"rev-vdW-DF2": 1.33, "r²SCAN+rVV10": 1.28, "optB88-vdW": 1.44, "RPBE": 1.4, "range": "0.16 eV, 12% of their mean size (0.16 eV without RPBE)"}, "top_above_the_free_molecule_eV": {"rev-vdW-DF2": 0.9, "r²SCAN+rVV10": 0.61, "optB88-vdW": 0.97, "RPBE": 1.78, "range": "1.17 eV, 110% of their mean size (0.36 eV without RPBE)", "signs": "agree"}, "reaction_energy_eV": {"rev-vdW-DF2": 0.57, "r²SCAN+rVV10": 0.39, "optB88-vdW": 0.67, "RPBE": 0.65, "range": "0.28 eV, 49% of their mean size (0.28 eV without RPBE)", "signs": "agree"}, "rates": {"about": "By transition-state theory, at kT/h over the highest in free energy of the top and the two sides, with no tunnelling, diffusion or count of equivalent paths. Where two fragments meet, a constant is per site, and is to be multiplied by both coverages. The adsorbate's atoms vibrate harmonically on a rigid slab, with imaginary modes and those under 50 cm⁻¹ raised to that, which understates the entropy of what is loosely bound.", "°C": [200, 300, 400], "forward": {"rev-vdW-DF2_zero_point_change_to_the_top_eV": -0.2, "rev-vdW-DF2_prefactor_over_the_top_at_300_°C_per_s": "4.6e+12", "log10_rate_constant_per_s": {"rev-vdW-DF2": [0.5, 2.7, 4.2], "r²SCAN+rVV10": [1.0, 3.1, 4.6], "optB88-vdW": [-0.7, 1.7, 3.4], "RPBE": [-0.2, 2.1, 3.7], "range": [1.7, 1.4, 1.2], "range_without_RPBE": [1.7, 1.4, 1.2]}}, "backward": {"rev-vdW-DF2_zero_point_change_to_the_top_eV": -0.05, "rev-vdW-DF2_prefactor_over_the_top_at_300_°C_per_s": "1.7e+13", "log10_rate_constant_per_s": {"rev-vdW-DF2": [5.5, 7.0, 8.0], "r²SCAN+rVV10": [4.2, 5.8, 7.0], "optB88-vdW": [5.4, 6.8, 7.8], "RPBE": [5.6, 7.0, 8.0], "range": [1.4, 1.2, 1.0], "range_without_RPBE": [1.3, 1.2, 1.0]}}, "from_the_gas": {"about": "Of an ideal gas that is trapped at every collision, and then either leaves or takes this step, on 15 sites a nm².", "collisions_per_site_and_s_at_10_Pa": [12000.0, 11000.0, 10000.0], "log10_chance_per_collision": {"rev-vdW-DF2": [-11.7, -10.2, -9.0], "r²SCAN+rVV10": [-8.7, -7.7, -6.9], "optB88-vdW": [-12.5, -10.8, -9.6], "RPBE": [-21.1, -17.9, -15.6], "range": [12.4, 10.2, 8.7], "range_without_RPBE": [3.8, 3.1, 2.7]}}}, "in_rev-vdW-DF2": {"apart": {"CH3CHCH2*": "C to 1 Cu", "CH3CHCH*": "C to 3 Cu; C to 1 Cu", "H*": "H to 3 Cu"}, "along_the_path": {"before": {"eV_against_the_top_on_the_structures_mesh": -1.35, "parting_C1–H3_Å": 1.09, "bonded": "C to 1 Cu (×2)"}, "top": {"eV_against_the_top_on_the_structures_mesh": 0.0, "parting_C1–H3_Å": 1.73, "bonded": "C to 2 Cu; H to 1 Cu; C to 1 Cu"}, "after": {"eV_against_the_top_on_the_structures_mesh": -0.66, "parting_C1–H3_Å": 2.8, "bonded": "C to 3 Cu; H to 3 Cu"}}, "at_the_top": {"bonds_to_the_slab_Å": {"C1–Cu(s)": [2.02, 2.19], "H3–Cu(s)": [1.6], "C4–Cu(s)": [2.36]}, "own_bonds_Å": {"C1–H2": 1.1, "C1–C4": 1.37, "C4–H5": 1.1, "C4–C6": 1.5, "C6–H7": 1.1, "C6–H8": 1.1, "C6–H9": 1.1}, "bader_charge_e": -0.28, "bader_charges_e": {"C1": -0.3, "H2": 0.04, "H3": -0.07, "C4": -0.07, "H5": 0.03, "C6": 0.03, "H7": 0.02, "H8": 0.02, "H9": 0.01}, "work_function_eV": {"clean": 5.02, "with_it": 4.26}, "d_band_centre_of_the_bonded_atoms_when_clean_eV": -2.44, "largest_move_of_a_slab_atom_Å": 0.16, "wavenumbers_cm-1": "1060i 48 68 122 157 195 241 279 422 549 706 880 929 996 1023 1147 1253 1349 1408 1423 1442 1485 2926 2953 2963 2986 3022", "structure_Å": "C1 0.00 0.00 1.77; H2 0.30 0.94 2.25; H3 1.07 -1.25 1.21; C4 -1.01 -0.69 2.38; H5 -1.18 -1.75 2.13; C6 -1.81 -0.17 3.54; H7 -1.53 -0.70 4.46; H8 -2.88 -0.33 3.38; H9 -1.63 0.91 3.69; Cu(s) -1.48 -0.09 0.15; Cu(s) 1.09 -0.12 0.07"}}, "notes": ["In RPBE the reactant lies above the free molecule at this structure, so that method's rates here mean little.", "No barrier was sought between the gas and its adsorbed state."], "run_times": ["a search for a fragment's poses with the learned potential PET-MAD (73 atoms): 384 s on 16 vCPUs (AMD EPYC).", "a search for a step's saddles with the learned potential PET-MAD (73 atoms): 436 s on 16 vCPUs (Intel Xeon).", "rev-vdW-DF2 search for a saddle and its ends in our DFT code, with the learned potential PET-MAD choosing the steps, 2 runs (73 atoms): 423 to 743 s each on 16 vCPUs (AMD EPYC).", "rev-vdW-DF2 relaxation of a slab in our DFT code (64 atoms): 33 s on 16 vCPUs (AMD EPYC).", "rev-vdW-DF2 single point on a slab in our DFT code, with a search for lower electronic states, 3 runs (64 to 73 atoms): 22 to 505 s each on 16 vCPUs (AMD EPYC).", "r²SCAN+rVV10 single point on a slab in our DFT code, with a search for lower electronic states, 2 runs (64 to 73 atoms): 210 to 580 s each on 16 vCPUs (AMD EPYC, Intel Xeon).", "optB88-vdW single point on a slab in our DFT code, with a search for lower electronic states, 2 runs (64 to 73 atoms): 73 to 120 s each on 16 vCPUs (AMD EPYC, Intel Xeon).", "RPBE single point on a slab in our DFT code, with a search for lower electronic states, 2 runs (64 to 73 atoms): 50 to 97 s each on 16 vCPUs (AMD EPYC, Intel Xeon).", "searches for saddles and their ends with a learned potential, and not DFT (73 atoms): 21 s on one shared H100.", "rev-vdW-DF2 force constants of an adsorbate by finite differences in our DFT code, 2 runs (73 atoms): 733 to 741 s each on 16 vCPUs (Intel Xeon)."]}